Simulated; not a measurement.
{"subject": "Diffusion of S in place of Cu, with one Cu vacancy, along the (112)[1-10] symmetric tilt boundary of CuAl2 (θ phase)", "series": ["Vacancies, alone or with a guest, diffusing along the (112)[1-10] symmetric tilt boundary of CuAl2 (θ phase), in which the moving element changes", "Diffusion of S in place of Cu, with one Cu vacancy, along grain boundaries of CuAl2 (θ phase), in which the boundary changes"], "method": "Plane-wave PAW r²SCAN, at a cutoff of 450 eV, with no spin–orbit coupling, zero-point energy, tunnelling or entropy. The periodic cell has 138 sites and one defect, 9.8 Å from its images. Its size is fixed, as are the atoms at its second boundary, 12.1 Å away. The perfect crystal's cell has 96 sites, and meshes that are about as dense. A learned potential proposed the defect's forms and the hops between them, some of several atoms at once, within about 4.5 Å of the boundary. An optimiser of ours then relaxed on r²SCAN's forces the forms that might be lowest, and the forms and saddles of the lowest routes, aiming at 0.03 eV/Å, on 6 k-points and with a Gaussian smearing of 0.25 eV. Those runs had no spin. It passed by those of the host's hops that the potential, corrected by the case's DFT results, put about 0.3 eV or more under their route's top. For some lesser hop it found only a path that stays under the route's top, and no saddle. Hops in which atoms pass from site to site in a ring round the cell, or that take an antisite about half its width from the rest of the defect, were left out. Each relaxed hop was traced from end to end, in steps that move no atom by more than about 1 Å, so a short one may have no points but its ends and its top. No frequencies were calculated. Each energy is a single point on 31 k-points, with a search for lower electronic states, extrapolated from a smearing of 0.15 eV. There the program solves a few k-points and interpolates to the rest, and the search's trials take a coarser mesh. The other methods are such single points on r²SCAN's deciding structures, on 31 k-points, scaled to their own volume of CuAl2: PBEsol (360 eV, lengths × 1.0011) and RPBE (360 eV, lengths × 1.0199). Lengths, charges and moments are r²SCAN's. A route is a chain of hops that carries S on without end, at least partly along the named direction, and its migration barrier is its highest point over that defect's lowest form. A guest and its vacancy or extra atom travel together, within about half the cell's width, so routes on which they part are left out. Of the host's atoms only Cu was sent from site to site, so forms and routes with antisites weren't sought, though any that turned up count. They could raise or lower the barrier. Each migration barrier counts from the lowest state in its own cell, so where the boundary binds the mover it can have a higher one than the crystal and still carry more.", "known_errors": "In random cases without a gap, a second search, twice as hard and on another potential, changed the easiest direction's value by 0.03 eV on average (2% of the mean value), and by over 0.1 eV in 4 of 32, and the other direction's by 0.02 eV on average (1% of the mean value), and by over 0.1 eV in 3 of 32. In tests, mostly of metals' grain boundaries, a new search in a cell of about twice the area changed the easiest direction's value by 0.15 eV on average (8% of the mean value), and by over 0.1 eV in 7 of 12, and the other direction's by 0.13 eV on average (6% of the mean value), and by over 0.1 eV in 3 of 11. One ordered boundary or interface at 0 K isn't a real one, which is more disordered and has many routes. ", "lab_check": "Too few measurements could be compared to pass or fail our migration barriers in conducting compounds. The mean error of r²SCAN was 1.56 eV for 3 loosely measured activation energies of guests in films of TiN (205% of their size, with all of ours too high). Such measurements disagree widely, and a film may have open gaps between its grains.", "clean_boundary": {"method": "r²SCAN", "crystal": "θ phase", "disorientation_deg": 59.03, "energy_J_m2": 0.232, "excess_volume_A": 0.06, "roomiest_hole_radius_A": 2.33, "roomiest_hole_radius_in_the_bulk_A": 1.85, "repeat_in_coincidence_cells": 2, "found_by": "A search of 14,672 trials on interatomic potentials, ranked by the learned PET-MAD, varied the grains' slide, the boundary's number of atoms and its repeat, at the crystal's composition. r²SCAN relaxed the lowest candidates, and this is the lowest of those that ended soundly, or the simplest that ties with it."}, "doubts": ["At the boundary a lone Cu vacancy's lowest route passes through antisites in r²SCAN. Those weren't sought systematically beside the guest, so the guest's barrier may be too high, and its values don't compare with that vacancy's.", "Some of these results are doubtful; see the notes after them."], "in_the_perfect_crystal": [{"defect": "S in place of Cu, with one Cu vacancy", "searched": {"PET-MAD": {"starts": 111, "forms": 53, "paths": 242}, "r²SCAN": {"forms": 5, "paths": 3, "further_tops_looked_at": 10}}, "forms": [{"form": "A", "S": {"neighbours_A": {"Al": [2.31, 2.43, 2.44, 2.64, 2.89], "Cu": [2.63]}, "next_atom_beyond_those_A": 3.27, "Voronoi_volume_A3": 17.0, "from_the_nearest_Cu_site_A": 2.37}, "antisites": ["Al on Cu, 2.4 Å from the empty site"], "atoms_between_sites": ["S"], "element_of_the_empty_site": "Cu", "emptiest_Cu_site_before_it_was_emptied": {"neighbours_A": {"Cu": [2.4, 2.4], "Al": [2.56, 2.56, 2.56, 2.56, 2.56, 2.56, 2.56, 2.56]}, "next_atom_beyond_those_A": 4.24, "Voronoi_volume_A3": 12.1}, "nearest_atom_to_that_site_now_A": 2.1, "S_to_that_A": 2.37, "host_atoms_well_off_their_sites": 1, "over_the_lowest_form_eV": {"r²SCAN": 0.0}}, {"form": "B", "S": {"neighbours_A": {"Al": [2.29, 2.41, 2.44, 2.52]}, "next_atom_beyond_those_A": 2.85, "Voronoi_volume_A3": 17.4, "from_the_nearest_Cu_site_A": 2.37}, "antisites": ["Al on Cu, 4.2 Å from the empty site"], "atoms_between_sites": ["S"], "element_of_the_empty_site": "Cu", "emptiest_Cu_site_before_it_was_emptied": {"neighbours_A": {"Cu": [2.4, 2.4], "Al": [2.56, 2.56, 2.56, 2.56, 2.56, 2.56, 2.56, 2.56]}, "next_atom_beyond_those_A": 4.24, "Voronoi_volume_A3": 12.1}, "nearest_atom_to_that_site_now_A": 0.21, "S_to_that_A": 2.71, "host_atoms_well_off_their_sites": 1, "over_the_lowest_form_eV": {"r²SCAN": 0.04}}, {"form": "C", "S": {"neighbours_A": {"Al": [2.4, 2.4, 2.4, 2.44], "Cu": [2.51]}, "next_atom_beyond_those_A": 2.91, "Voronoi_volume_A3": 16.3, "from_the_nearest_Cu_site_A": 2.53}, "antisites": ["Al on Cu, 2.4 Å from the empty site"], "atoms_between_sites": ["S"], "element_of_the_empty_site": "Cu", "emptiest_Cu_site_before_it_was_emptied": {"neighbours_A": {"Cu": [2.4, 2.4], "Al": [2.56, 2.56, 2.56, 2.56, 2.56, 2.56, 2.56, 2.56]}, "next_atom_beyond_those_A": 4.24, "Voronoi_volume_A3": 12.1}, "nearest_atom_to_that_site_now_A": 2.11, "S_to_that_A": 3.31, "host_atoms_well_off_their_sites": 1, "over_the_lowest_form_eV": {"r²SCAN": 0.4}}, {"form": "D", "S": {"neighbours_A": {"Al": [2.35, 2.38, 2.42, 2.76], "Cu": [2.51, 2.57]}, "next_atom_beyond_those_A": 3.22, "Voronoi_volume_A3": 16.3, "from_the_nearest_Cu_site_A": 2.51}, "antisites": ["Al on Cu, 4.8 Å from the empty site"], "atoms_between_sites": ["S"], "element_of_the_empty_site": "Cu", "emptiest_Cu_site_before_it_was_emptied": {"neighbours_A": {"Cu": [2.4, 2.4], "Al": [2.56, 2.56, 2.56, 2.56, 2.56, 2.56, 2.56, 2.56]}, "next_atom_beyond_those_A": 4.24, "Voronoi_volume_A3": 12.1}, "nearest_atom_to_that_site_now_A": 0.12, "S_to_that_A": 3.33, "host_atoms_well_off_their_sites": 1, "over_the_lowest_form_eV": {"r²SCAN": 0.73}}], "main_hops": [{"hop": 1, "between_forms": ["C", "A"], "atoms_that_move_A": [["S", 1.89]], "S_at_the_top": {"neighbours_A": {"Al": [2.37, 2.43], "Cu": [2.38]}, "next_atom_beyond_those_A": 2.74, "Voronoi_volume_A3": 16.3}, "top_over_its_two_ends_eV": {"r²SCAN": [0.13, 0.53]}, "top_over_the_lowest_form_eV": {"r²SCAN": 0.53}}, {"hop": 2, "between_forms": ["D", "one that isn't listed"], "atoms_that_move_A": [["Al", 2.01], ["S", 0.82]], "S_at_the_top": {"neighbours_A": {"Al": [2.29, 2.35, 2.36, 2.41], "Cu": [2.63]}, "next_atom_beyond_those_A": 2.97, "Voronoi_volume_A3": 14.8}, "top_over_the_lowest_form_eV": {"r²SCAN": 1.3}}, {"hop": 3, "between_forms": ["D", "A"], "atoms_that_move_A": [["Cu", 2.38]], "Cu_at_the_top": {"neighbours_A": {"Al": [2.35, 2.43, 2.45, 2.45]}, "next_atom_beyond_those_A": 2.87, "Voronoi_volume_A3": 15.7}, "top_over_its_two_ends_eV": {"r²SCAN": [0.58, 1.31]}, "top_over_the_lowest_form_eV": {"r²SCAN": 1.31}}], "lowest_route_in_any_direction": {"hops_in_a_repeat": 12, "repeat_A": 4.8, "highest_hop": 3, "migration_barrier_eV": {"r²SCAN": 1.31, "PBEsol": 1.19, "RPBE": 1.06}}}], "at_the_boundary": [{"defect": "S in place of Cu, with one Cu vacancy", "searched": {"PET-MAD": {"starts": 716, "forms": 613, "paths": 397}, "r²SCAN": {"forms": 63, "paths": 32, "further_tops_looked_at": 8}}, "forms": [{"form": "A", "S": {"height_A": 0.33, "neighbours_A": {"Al": [2.28, 2.32, 2.35, 2.47]}, "next_atom_beyond_those_A": 3.0, "Voronoi_volume_A3": 16.5, "from_the_nearest_Cu_site_A": 1.06}, "emptiest_Cu_site_before_it_was_emptied": {"height_A": 0.07, "neighbours_A": {"Al": [2.41, 2.54, 2.56, 2.61, 2.66, 2.69, 2.83, 2.87, 2.92], "Cu": [2.5, 2.89]}, "next_atom_beyond_those_A": 3.44, "Voronoi_volume_A3": 13.9}, "nearest_atom_to_that_site_now_A": 1.32, "S_to_that_A": 4.96, "host_atoms_well_off_their_sites": 3, "over_the_lowest_form_eV": {"r²SCAN": 0.0}}, {"form": "B", "S": {"height_A": 0.61, "neighbours_A": {"Al": [2.27, 2.33, 2.48, 2.49, 2.5]}, "next_atom_beyond_those_A": 3.18, "Voronoi_volume_A3": 16.0, "from_the_nearest_Cu_site_A": 1.49}, "emptiest_Cu_site_before_it_was_emptied": {"height_A": 0.21, "neighbours_A": {"Al": [2.39, 2.44, 2.45, 2.52, 2.56, 2.6, 2.69], "Cu": [2.52, 2.74, 2.98]}, "next_atom_beyond_those_A": 3.19, "Voronoi_volume_A3": 13.1}, "nearest_atom_to_that_site_now_A": 2.11, "S_to_that_A": 2.49, "host_atoms_well_off_their_sites": 2, "over_the_lowest_form_eV": {"r²SCAN": 0.01}}, {"form": "C", "S": {"height_A": 0.66, "neighbours_A": {"Al": [2.29, 2.3, 2.3, 2.52]}, "next_atom_beyond_those_A": 2.97, "Voronoi_volume_A3": 16.0, "from_the_nearest_Cu_site_A": 1.43}, "emptiest_Cu_site_before_it_was_emptied": {"height_A": 0.21, "neighbours_A": {"Al": [2.39, 2.44, 2.45, 2.52, 2.56, 2.6, 2.69], "Cu": [2.52, 2.74, 2.98]}, "next_atom_beyond_those_A": 3.19, "Voronoi_volume_A3": 13.1}, "nearest_atom_to_that_site_now_A": 2.14, "S_to_that_A": 2.59, "over_the_lowest_form_eV": {"r²SCAN": 0.04}}, {"form": "D", "S": {"height_A": 1.47, "neighbours_A": {"Al": [2.31, 2.36, 2.47, 2.55, 2.56]}, "next_atom_beyond_those_A": 3.26, "Voronoi_volume_A3": 16.8, "from_the_nearest_Cu_site_A": 1.12}, "emptiest_Cu_site_before_it_was_emptied": {"height_A": 0.21, "neighbours_A": {"Al": [2.39, 2.44, 2.45, 2.52, 2.56, 2.6, 2.69], "Cu": [2.52, 2.74, 2.98]}, "next_atom_beyond_those_A": 3.19, "Voronoi_volume_A3": 13.1}, "nearest_atom_to_that_site_now_A": 1.71, "S_to_that_A": 1.71, "over_the_lowest_form_eV": {"r²SCAN": 0.17}}, {"form": "E", "S": {"height_A": 1.35, "neighbours_A": {"Al": [2.34, 2.36, 2.49], "Cu": [2.58]}, "next_atom_beyond_those_A": 3.06, "Voronoi_volume_A3": 17.7, "from_the_nearest_Cu_site_A": 2.48}, "antisites": ["Al on Cu, 4.9 Å from the empty site", "S on Al, 2.6 Å from the empty site"], "element_of_the_empty_site": "Cu", "emptiest_Cu_site_before_it_was_emptied": {"height_A": 0.21, "neighbours_A": {"Al": [2.39, 2.44, 2.45, 2.52, 2.56, 2.6, 2.69], "Cu": [2.52, 2.74, 2.98]}, "next_atom_beyond_those_A": 3.19, "Voronoi_volume_A3": 13.1}, "nearest_atom_to_that_site_now_A": 2.14, "S_to_that_A": 2.48, "host_atoms_well_off_their_sites": 1, "over_the_lowest_form_eV": {"r²SCAN": 0.38}}], "main_hops": [{"hop": 1, "between_forms": ["one that isn't listed", "one that isn't listed"], "atoms_that_move_A": [["Al", 3.03], ["Al", 1.84], ["Al", 1.13]], "Al_at_the_top": {"height_A": 1.51, "neighbours_A": {"Cu": [2.39, 2.99], "Al": [2.61, 2.63, 2.81, 2.81, 2.95, 3.11]}, "next_atom_beyond_those_A": 3.39, "Voronoi_volume_A3": 18.9}, "top_over_the_lowest_form_eV": {"r²SCAN": 1.84}}, {"hop": 2, "between_forms": ["one that isn't listed", "one that isn't listed"], "atoms_that_move_A": [["Cu", 3.29], ["Al", 1.27], ["Al", 1.2]], "Cu_at_the_top": {"height_A": 2.47, "neighbours_A": {"Al": [2.34, 2.39, 2.41, 2.48, 2.53, 2.6], "Cu": [2.63]}, "next_atom_beyond_those_A": 2.89, "Voronoi_volume_A3": 13.9}, "top_over_the_lowest_form_eV": {"r²SCAN": 1.9}}, {"hop": 3, "between_forms": ["one that isn't listed", "one that isn't listed"], "atoms_that_move_A": [["S", 2.48], ["Al", 1.23]], "S_at_the_top": {"height_A": 0.91, "neighbours_A": {"Al": [2.21, 2.21, 2.28]}, "next_atom_beyond_those_A": 3.06, "Voronoi_volume_A3": 17.8}, "top_over_the_lowest_form_eV": {"r²SCAN": 1.93}}, {"hop": 4, "between_forms": ["E", "D"], "atoms_that_move_A": [["Cu", 4.18], ["Al", 2.05], ["S", 2.0]], "S_at_the_top": {"height_A": 1.07, "neighbours_A": {"Cu": [2.26], "Al": [2.3, 2.4, 2.44, 2.48]}, "next_atom_beyond_those_A": 3.2, "Voronoi_volume_A3": 15.8}, "top_over_its_two_ends_eV": {"r²SCAN": [1.61, 1.82]}, "top_over_the_lowest_form_eV": {"r²SCAN": 1.99}}], "lowest_route_along_[1-10]": {"highest_hop": 4, "migration_barrier_eV": {"r²SCAN": 1.99, "PBEsol": 1.87, "RPBE": 1.69}}, "lowest_route_along_[11-1]": {"highest_hop": 4, "migration_barrier_eV": {"r²SCAN": 1.99, "PBEsol": 1.87, "RPBE": 1.69}}}], "result": {"in the perfect crystal": {"migration_barrier_eV": {"r²SCAN": 1.31, "PBEsol": 1.19, "RPBE": 1.06}}, "along [1-10]": {"migration_barrier_eV": {"r²SCAN": 1.99, "PBEsol": 1.87, "RPBE": 1.69}}, "along [11-1]": {"migration_barrier_eV": {"r²SCAN": 1.99, "PBEsol": 1.87, "RPBE": 1.69}}, "segregation_energy_eV_negative_if_bound": {"r²SCAN": -0.97, "PBEsol": -1.03, "RPBE": -0.86}, "easiest_top_over_the_lowest_state_in_the_perfect_crystal_eV": {"r²SCAN": 1.02, "PBEsol": 0.84, "RPBE": 0.83}, "easiest_direction_less_the_perfect_crystal_eV": {"r²SCAN": 0.68, "PBEsol": 0.68, "RPBE": 0.63}, "agreement": "The methods agree on the sign. In r²SCAN, PBEsol and RPBE the migration barrier is higher along the boundary. They span 0.05 eV, or 7% of the largest.", "with_the_segregation_energy_counted": {"about": "That difference plus the segregation energy is the change in the activation energy of the flux that this defect carries, while it's dilute and in equilibrium with the perfect crystal. A strongly bound one soon fills its sites, and then gains less. Another defect may carry more.", "easiest_direction_less_the_perfect_crystal_eV": {"r²SCAN": -0.29, "PBEsol": -0.36, "RPBE": -0.23}, "agreement": "The methods agree on the sign. In r²SCAN, PBEsol and RPBE that flux has a lower activation energy along the boundary. They span 0.13 eV, or 36% of the largest."}, "log10_rates": {"about": "The common logarithm of (kT/h) exp(−E/kT), per second, with that migration barrier as E. The prefactor is assumed, and entropies and correlation are left out, so it may be off by a few powers of ten. It's for a defect that is already there.", "at_100_C": {"easiest direction": {"r²SCAN": -14.0, "PBEsol": -12.4, "RPBE": -9.9, "spread": 4.1}, "perfect crystal": {"r²SCAN": -4.8, "PBEsol": -3.2, "RPBE": -1.4, "spread": 3.4}}, "at_400_C": {"easiest direction": {"r²SCAN": -1.8, "PBEsol": -0.9, "RPBE": 0.5, "spread": 2.3}, "perfect crystal": {"r²SCAN": 3.3, "PBEsol": 4.2, "RPBE": 5.2, "spread": 1.9}}}}, "structures": {"of": "S in place of Cu, with one Cu vacancy, at the boundary, relaxed in r²SCAN", "cell_A": [[8.4873, 4.8752, 0.0], [0.0, 9.7504, 0.0], [0.0, 0.0, 24.1337]], "boundary_at_z_A": 12.07, "symbols": "Al Al Al Al Al Al Al Al Al Al Al Al Al Al Al Cu Cu Cu Cu Cu Cu Cu Cu Cu Cu Cu Al Al Al Al Al Al Al Al Al Al Al Al Al Al Al Al Al Al Al Al Al Al Al Al Al Al Al Al Al Al Al Al Al Al Al Al Al Al Al Al Al Al Al Al Al Al Al Al Al Al Al Al Al Al Al Al Al Al Al Al Al Al Al Al Al Al Al Al Al Al Al Al Al Al Al Al Al Cu Cu Cu Cu Cu Cu Cu Cu Cu Cu Cu Cu Cu Cu Cu Cu Cu Cu Cu Cu Cu Cu Cu Cu Cu Cu Cu Cu Cu Cu Cu Cu Cu S", "lowest_form_A": [[5.26, 6.21, 0.24], [5.37, 11.35, 0.3], [1.02, 3.48, 0.87], [1.04, 8.43, 1.06], [6.68, 4.68, 1.79], [3.84, 9.62, 1.83], [6.82, 9.65, 1.85], [3.94, 4.65, 1.85], [4.6, 9.84, 22.17], [7.44, 8.48, 22.81], [7.35, 13.24, 23.09], [3.24, 3.05, 23.46], [3.14, 7.98, 23.46], [8.26, 5.86, 23.91], [8.46, 10.73, 23.94], [2.21, 10.49, 0.03], [5.4, 8.66, 0.21], [7.33, 7.24, 1.54], [7.44, 12.09, 1.56], [3.24, 7.19, 1.64], [3.24, 2.31, 1.65], [5.28, 12.27, 22.18], [5.28, 7.36, 22.19], [1.08, 7.25, 22.24], [1.07, 2.35, 22.29], [2.49, 5.52, 24.07], [1.12, 5.88, 2.39], [1.07, 1.1, 2.4], [5.34, 12.13, 3.07], [5.32, 7.29, 3.08], [8.25, 13.33, 3.77], [8.23, 8.43, 3.79], [2.4, 3.54, 3.8], [2.43, 8.41, 3.8], [5.33, 4.74, 4.46], [5.35, 9.61, 4.45], [1.07, 1.23, 5.2], [1.1, 6.08, 5.21], [6.69, 7.27, 5.88], [6.69, 12.15, 5.87], [4.0, 7.26, 5.85], [3.98, 2.39, 5.85], [1.08, 8.44, 6.42], [1.08, 3.55, 6.53], [5.33, 4.93, 7.3], [5.36, 9.74, 7.27], [8.26, 10.99, 7.93], [8.18, 6.09, 7.99], [2.42, 10.97, 7.91], [2.49, 6.11, 7.96], [5.32, 7.23, 8.7], [5.35, 12.12, 8.52], [1.1, 8.71, 9.09], [1.11, 3.62, 9.29], [6.77, 9.9, 9.99], [6.64, 4.92, 10.09], [4.07, 9.83, 9.86], [3.94, 4.91, 10.0], [1.12, 6.02, 10.41], [1.1, 1.25, 10.7], [5.35, 12.31, 11.22], [5.42, 8.07, 11.42], [0.93, 8.5, 11.62], [0.04, 3.85, 11.83], [3.15, 7.28, 12.58], [3.1, 1.96, 12.48], [7.5, 11.06, 12.81], [7.38, 6.29, 12.68], [1.85, 9.84, 13.93], [5.23, 4.93, 13.65], [1.46, 5.0, 13.77], [4.61, 9.79, 13.78], [7.37, 8.7, 14.46], [7.43, 13.4, 14.72], [3.15, 2.47, 15.18], [3.18, 7.36, 15.31], [0.24, 1.3, 15.86], [0.22, 6.19, 15.93], [6.02, 11.05, 15.88], [6.04, 6.19, 15.93], [3.16, 9.91, 16.54], [3.14, 4.99, 16.53], [7.36, 13.41, 17.4], [7.4, 8.54, 17.3], [1.79, 7.35, 17.98], [1.78, 2.48, 17.93], [4.5, 7.37, 17.98], [4.5, 12.25, 17.96], [7.38, 6.2, 18.6], [7.39, 11.04, 18.61], [3.14, 9.73, 19.38], [3.14, 4.84, 19.37], [0.21, 3.61, 19.99], [0.22, 8.5, 20.03], [6.04, 3.68, 20.06], [6.03, 8.56, 20.07], [3.14, 7.38, 20.7], [3.14, 2.5, 20.7], [7.38, 5.94, 21.38], [7.39, 10.92, 21.4], [1.72, 4.74, 21.92], [1.76, 9.66, 21.93], [4.54, 4.93, 22.08], [7.44, 6.04, 3.75], [7.48, 10.92, 3.8], [3.21, 6.01, 3.8], [3.21, 10.9, 3.81], [7.45, 4.84, 5.86], [7.47, 9.7, 5.88], [3.22, 9.7, 5.86], [3.2, 4.82, 5.88], [7.42, 13.4, 7.96], [7.46, 8.5, 7.99], [3.24, 8.5, 7.91], [3.22, 3.62, 7.95], [3.23, 2.36, 10.04], [3.18, 7.47, 10.13], [7.42, 7.3, 10.18], [7.56, 12.26, 10.17], [7.08, 3.82, 12.36], [1.02, 7.44, 13.8], [0.97, 2.45, 13.67], [5.33, 7.42, 13.77], [5.34, 12.14, 13.68], [1.04, 8.6, 15.94], [1.03, 3.73, 15.83], [5.3, 8.61, 15.91], [5.23, 3.73, 15.84], [1.02, 9.8, 17.97], [1.02, 4.91, 17.94], [5.25, 4.92, 17.98], [5.26, 9.82, 17.99], [1.01, 1.25, 20.03], [1.01, 6.11, 20.03], [5.26, 6.15, 20.06], [5.26, 11.01, 20.07], [3.32, 4.94, 12.39]], "top_of_the_easiest_route_A": [[5.26, 6.21, 0.24], [5.37, 11.35, 0.3], [1.02, 3.48, 0.87], [1.04, 8.43, 1.06], [6.68, 4.68, 1.79], [3.84, 9.62, 1.83], [6.82, 9.65, 1.85], [3.94, 4.65, 1.85], [4.6, 9.84, 22.17], [7.44, 8.48, 22.81], [7.35, 13.24, 23.09], [3.24, 3.05, 23.46], [3.14, 7.98, 23.46], [8.26, 5.86, 23.91], [8.46, 10.73, 23.94], [2.21, 10.49, 0.03], [5.4, 8.66, 0.21], [7.33, 7.24, 1.54], [7.44, 12.09, 1.56], [3.24, 7.19, 1.64], [3.24, 2.31, 1.65], [5.28, 12.27, 22.18], [5.28, 7.36, 22.19], [1.08, 7.25, 22.24], [1.07, 2.35, 22.29], [2.49, 5.52, 24.07], [1.13, 5.87, 2.4], [1.08, 1.1, 2.4], [5.36, 12.13, 3.07], [5.32, 7.31, 3.08], [8.26, 13.35, 3.76], [8.26, 8.45, 3.79], [2.42, 3.53, 3.82], [2.43, 8.41, 3.8], [5.36, 4.74, 4.45], [5.37, 9.64, 4.45], [1.09, 1.26, 5.18], [1.14, 6.11, 5.24], [6.66, 7.34, 5.82], [6.76, 12.18, 5.88], [3.99, 7.28, 5.85], [4.07, 2.39, 5.86], [1.1, 8.47, 6.51], [1.12, 3.6, 6.57], [5.35, 4.9, 7.35], [5.34, 9.77, 7.26], [8.39, 11.1, 8.02], [8.21, 6.26, 7.79], [2.52, 11.04, 7.84], [2.61, 6.02, 7.84], [5.37, 7.31, 8.55], [5.48, 12.07, 8.58], [1.03, 9.45, 9.23], [1.06, 3.76, 9.47], [6.8, 9.96, 9.89], [6.93, 4.95, 9.94], [3.75, 9.58, 10.08], [4.34, 4.27, 10.17], [0.69, 5.99, 11.34], [0.93, 1.51, 11.32], [5.24, 11.57, 11.36], [5.45, 6.51, 11.51], [0.25, 8.63, 11.66], [-0.44, 3.76, 12.08], [3.15, 8.06, 12.37], [3.05, 2.98, 12.5], [7.22, 10.97, 13.25], [7.34, 6.08, 13.42], [1.69, 9.86, 13.78], [4.48, 5.0, 13.87], [1.75, 4.96, 13.87], [4.39, 9.93, 13.9], [7.31, 8.65, 14.65], [7.33, 13.42, 14.51], [3.09, 2.44, 15.25], [3.09, 7.31, 15.12], [0.21, 1.26, 15.89], [0.2, 6.13, 15.86], [5.98, 11.05, 15.91], [5.97, 6.18, 15.93], [3.08, 9.83, 16.54], [3.1, 4.99, 16.55], [7.34, 13.38, 17.3], [7.34, 8.51, 17.37], [1.74, 7.32, 17.92], [1.76, 2.44, 17.96], [4.43, 7.36, 17.99], [4.45, 12.23, 18.0], [7.36, 6.15, 18.6], [7.36, 11.04, 18.61], [3.1, 9.71, 19.36], [3.11, 4.84, 19.38], [0.19, 3.59, 20.02], [0.2, 8.48, 20.02], [6.02, 3.67, 20.06], [6.02, 8.55, 20.07], [3.12, 7.38, 20.7], [3.12, 2.49, 20.7], [7.37, 5.94, 21.39], [7.39, 10.93, 21.41], [1.72, 4.75, 21.92], [1.75, 9.65, 21.93], [4.54, 4.93, 22.09], [7.44, 6.06, 3.74], [7.51, 10.94, 3.8], [3.23, 6.01, 3.8], [3.22, 10.9, 3.82], [7.46, 4.88, 5.82], [7.5, 9.74, 5.87], [3.22, 9.7, 5.87], [3.26, 4.76, 5.86], [7.51, 8.6, 7.96], [3.22, 8.48, 7.98], [3.24, 3.61, 8.05], [3.03, 2.23, 10.16], [1.82, 7.36, 9.72], [7.32, 7.42, 10.12], [7.5, 13.44, 7.94], [5.51, 8.98, 11.73], [6.25, 4.12, 12.13], [0.98, 7.31, 13.63], [0.95, 2.5, 13.72], [5.22, 7.44, 13.76], [5.17, 12.27, 13.75], [0.98, 8.54, 15.82], [0.98, 3.68, 15.9], [5.18, 8.59, 15.92], [5.21, 3.71, 15.91], [0.98, 9.74, 17.93], [0.99, 4.88, 17.97], [5.22, 4.91, 17.99], [5.22, 9.79, 18.0], [0.99, 1.21, 20.02], [0.98, 6.1, 20.03], [5.24, 6.14, 20.06], [5.24, 11.0, 20.08], [3.15, 6.05, 11.0]]}, "notes_on_the_results": {"doubts": ["For S in place of Cu, with one Cu vacancy, at the boundary: its route along [1-10] passes a form with an atom on another element's site, and such routes weren't sought systematically.", "For S in place of Cu, with one Cu vacancy, at the boundary: its route along [11-1] passes a form with an atom on another element's site, and such routes weren't sought systematically.", "For S in place of Cu, with one Cu vacancy, at the boundary: its highest hop along [1-10] moves 3 atoms at once, by 8.2 Å in all, in a cell only 9.8 Å wide, so its barrier may depend on that width.", "For S in place of Cu, with one Cu vacancy, at the boundary: its highest hop along [11-1] moves 3 atoms at once, by 8.2 Å in all, in a cell only 9.8 Å wide, so its barrier may depend on that width.", "For S in place of Cu, with one Cu vacancy, in the perfect crystal: its lowest form has an atom on another element's site, and might come apart. Such forms weren't sought systematically, so other cells may have one that was missed. In r²SCAN, at the relaxations' settings, it lies 1.17 eV under the lowest relaxed form with none, from which its barriers would be that much lower.", "For S in place of Cu, with one Cu vacancy, in the perfect crystal: its route in any direction passes a form with an atom on another element's site, and such routes weren't sought systematically."]}, "run_times": ["search for forms and paths on the learned potential PET-MAD (137 atoms): 6,282 s on 16 vCPUs (AMD EPYC).", "r²SCAN relaxations of forms, paths and saddles in the DFT code, 120 runs (95 to 137 atoms): 67 to 5,167 s each on 8 vCPUs (AMD EPYC, AMD EPYC 9755, Intel Xeon).", "search for forms and paths on the learned potential PET-MAD, 16 runs (95 to 137 atoms): 2 to 2,787 s each on 8 vCPUs (AMD EPYC, Intel Xeon).", "r²SCAN single point, with a search for lower electronic states, in the DFT code, 9 runs (137 atoms): 28 to 39 s each on one H100.", "PBEsol stresses of the perfect crystal, for its lattice, in the DFT code (6 atoms): 51 s on 16 vCPUs (AMD EPYC).", "PBEsol single point, with a search for lower electronic states, in the DFT code, 3 runs (137 atoms): 15 to 21 s each on one H100.", "RPBE stresses of the perfect crystal, for its lattice, in the DFT code (6 atoms): 49 s on 16 vCPUs (AMD EPYC).", "RPBE single point, with a search for lower electronic states, in the DFT code, 4 runs (137 to 138 atoms): 16 to 22 s each on one H100.", "r²SCAN single point, with a search for lower electronic states, in the DFT code (138 atoms): 25 s on one H200.", "PBEsol single point, with a search for lower electronic states, in the DFT code (138 atoms): 15 s on one H200.", "r²SCAN single point, with a search for lower electronic states, in the DFT code, 8 runs (95 to 96 atoms): 247 to 439 s each on 8 vCPUs (AMD EPYC, AMD EPYC 9755, Intel Xeon).", "PBEsol single point, with a search for lower electronic states, in the DFT code, 5 runs (95 to 96 atoms): 116 to 166 s each on 8 vCPUs (AMD EPYC, AMD EPYC 9755).", "RPBE single point, with a search for lower electronic states, in the DFT code, 5 runs (95 to 96 atoms): 129 to 522 s each on 8 vCPUs (AMD EPYC, AMD EPYC 9755, Intel Xeon)."]}